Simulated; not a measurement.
{"formula": "Mg2AuIn2", "space_group": "I4/mmm", "property": "relaxed structure and formation energy", "method": {"name": "r²SCAN", "program": "dft", "known_error": "On alloys and other crystals with few anions or none in our tests, it missed measured formation enthalpies by 0.05 eV per atom and volumes by 1.5% on average. Its competing phases and elements may have used any of our builds. Put on one zero, their energies agreed within 0.13 meV per atom in nine of ten, but about one magnetic run in fifty ended in another state."}, "notes": ["A learned potential took the relaxation's first steps, and DFT finished it. No distortion of lower symmetry was looked for, except any that an order of spins or orbitals brings, so the crystal may be unstable against one.", "The values with spin–orbit coupling rest on a further run, with no atom moved. All the others leave it out.", "The hull is built from a list of measured and predicted phases of these elements, in the same method. Most of those were relaxed by a learned potential and then loosely by DFT, which in a few left the potential's cell as it was.", "In our tests the cohesive energies of 22 transition metals missed by 0.4 eV per atom on average, and a compound carries its elements' errors in proportion.", "The states at the Fermi level are averaged over about 0.1 eV.", "The formation energy is relative to hcp Mg, fcc Au and tetragonal In.", "Our list of phases has no other structure of this formula, so none was compared."], "caution": "Some of these results are doubtful; see the notes after them.", "values": {"formation_energy_eV_per_atom": -0.286, "energy_above_hull_meV_per_atom": 46, "cohesive_energy_eV_per_atom": 2.61, "band_gap_eV": 0.0, "states_at_fermi_level_per_eV_per_atom": 0.35, "unenhanced_sommerfeld_coefficient_mJ_per_K2_per_mol_of_atoms": 0.82, "density_g_per_cm3": 7.32, "volume_Å3_per_atom": 21.57, "magnetic_order": "none", "formation_energy_with_spin_orbit_eV_per_atom": -0.293, "band_gap_with_spin_orbit_eV": 0.0, "states_at_fermi_level_with_spin_orbit_per_eV_per_atom": 0.35, "dimensions_of_bonding": 3, "is_polar": false, "nearest_neighbours_Å": {"Mg–Au": 2.81, "In–In": 3.18}, "neighbours": {"Mg": "4 Au at 2.81 Å, 4 Mg at 3.18 Å and 4 In at 3.26 Å", "Au": "8 Mg at 2.81 Å and 4 Au at 3.18 Å [distorted cuboctahedron]", "In": "8 In (4 at 3.18 and 4 at 3.43 Å) and 4 Mg at 3.26 Å [cuboctahedron]"}, "lowest_mixture_of_other_formulas": [{"formula": "MgAuIn", "space_group": "F-43m", "share_of_atoms": 0.6, "formation_energy_eV_per_atom": -0.464, "structure_is_from": "Alexandria"}, {"formula": "MgIn", "space_group": "P4/mmm", "share_of_atoms": 0.4, "formation_energy_eV_per_atom": -0.136, "structure_is_from": "the Materials Project"}], "energy_above_that_mixture_meV_per_atom": 46}, "structure": {"cell": {"a": 3.182, "c": 21.308}, "sites": [["Mg", "4e", 0, 0, 0.4212], ["Au", "2a", 0, 0, 0], ["In", "4e", 0, 0, 0.1892]], "relaxed_in": "r²SCAN", "before_relaxation": {"source": "a calculated one from the Alexandria database", "space_group": "I4/mmm", "cell": {"a": 3.257, "c": 20.958}, "sites": [["Mg", "4e", 0, 0, 0.4214], ["Au", "2a", 0, 0, 0], ["In", "4e", 0, 0, 0.1887]]}}, "notes_on_the_results": {"notes": ["In a separate calculation of its elastic constants at 0 K, a strain lowered the structure's energy, so it came out mechanically unstable. These values are for it undistorted.", "The relaxed crystal is itself among the listed phases, one from Alexandria.", "No moments survive from a start with parallel spins."]}, "run_times": {"relaxation_and_ground_state": ["The learned potential PET-MAD, first guess at the structure, which DFT may not use (5 atoms): 13 s on 4 vCPUs (AMD EPYC).", "r²SCAN single point, 3 runs (5 atoms): from 7 s (288 k-points, light settings) to 11 s (288 k-points, spin-polarised, light settings) on 4 vCPUs (Intel Xeon), summing to 28 s.", "r²SCAN relaxation (5 atoms, 400 k-points, 10 steps): 25 s on 4 vCPUs (Intel Xeon).", "r²SCAN relaxation (5 atoms, 1,024 k-points, 5 steps): 8 s on 16 vCPUs (Intel Xeon).", "r²SCAN single point with band energies (5 atoms, 400 k-points, bands at 198 k-points): 20 s on 4 vCPUs (Intel Xeon).", "r²SCAN single point with density of states (5 atoms, 243 k-points, 1,944-point k-mesh for the density of states): 15 s on 4 vCPUs (Intel Xeon).", "r²SCAN+SOC single point with density of states (5 atoms, 243 k-points, 1,944-point k-mesh for the density of states): 13 s on 16 vCPUs (Intel Xeon).", "Together these used 12 vCPU-minutes."]}}